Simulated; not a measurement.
{"material": "amorphous Sc₀.₇Hf₀.₃O₁.₆₅ on Si", "family": "amorphous insulators on silicon, germanium and other cubic channels", "design": {"channel": "Si", "host": "Sc", "guest": "Hf", "share": 0.3, "nitrogen": 0}, "what": "one periodic stack of partly crystallised Sc₀.₇Hf₀.₃O₁.₆₅ and Si(001), with two interfaces", "formula": "Hf13Sc30O87Si88", "method": "A stack is periodic, with two abrupt interfaces on Si(001), and has no native oxide, interlayer, hydrogen or fixed charge. The insulator has just enough extra anions to take the electrons of the faces' cut bonds. The insulator was melted and quenched between the faces by the learned potential PET-MAD, with every mass set to 25 u, under restraints that keep the channel whole, its back bonds free of anions, the anions apart and the film unpolarised. Then r²SCAN relaxed it for up to about eight steps at one k-point, with the channel's inner planes held, and lined up the two sides by the potentials at their atoms. The insulator's edges are medians over 6 cells of the glass alone, which PET-MAD quenched and r²SCAN relaxed. They are from PBE0 with 1/ε∞ of exact exchange, in one snapshot of PET-MAD's zero-point and 300 K vibrations. The channel's edges are HSE06's at r²SCAN's lattice, with the valence edge raised as spin–orbit coupling raises r²SCAN's. The code is our DFT code, but for the channel's lattice and spin–orbit shift and the glass's ε∞, which are VASP's.", "check_against_measurements": {"summary": "This method failed its check, against internal photoemission from one group on 12 channels and photoemission from seven groups on silicon. Between channels, a change in the insulator's conduction edge over the channel's valence edge was 0.68 eV off (root mean square), where 0.5 was allowed and predicting no change gives 0.70. A change of insulator was 0.69 eV off for electrons, against 0.64, and 0.87 for holes, against 0.92. Without silica, both were about twice as far off as predicting no change. Against internal photoemission, the conduction edges of insulators other than silica lay 0.5 eV too low on silicon, on average, and 0.5 eV too high on germanium. Barriers for holes were 0.7 eV too high on average, and Al₂O₃'s and HfO₂'s on silicon 0.9 to 2.3 eV too high. Nine of the alloy channels weren't compared, SiGe among them. The channel's gap, which the barrier for electrons subtracts, is unchecked, as are the density, the permittivity and the bonds.", "properties": {}}, "caveats": ["The potential feels no long-range field, and it sets where the ions near the interface end up, and so the interface's dipole. Melting eight pairs again in r²SCAN moved their mean barriers by up to 0.7 eV, and the standard errors leave that out.", "A stack has a gap if r²SCAN gives it over 0.3 eV at its one k-point. The others are averaged in, and the mean is unsound if they are the majority.", "By our own rule, a cell is partly crystallised if its cations' strongest Bragg peak is over half a perfect crystal's. Glassy ones have 0.15 to 0.4 of it, and some lie between.", "The hybrid's gaps of these glasses can miss those of real films by about 2 eV either way. Silica's is 9.9 eV against a measured 8.9 (Afanas'ev and Stesmans, 2000)."], "against_photoemission": "This very pair wasn't compared. In the check's Sc₂O₃ on Si, the insulator's conduction edge over the channel's valence edge is 0.33 eV below one group's measured value, and the barrier for holes is 0.51 eV above what follows from that group's gap of the insulator. This design may miss by another amount.", "this_stack": {"electron_barrier_ev": 1.024, "hole_barrier_ev": 3.826, "r2scan_gap_at_one_k_point_ev": 0.926}, "mean_of_all_stacks": {"electron_barrier_ev": 1.392, "hole_barrier_ev": 3.458, "percent_with_a_gap": 100.0}, "partly_crystallised": true, "strongest_bragg_peak_of_the_cations": 0.654, "mean_atom_of_the_channel_faces": {"bonds_to_insulator_anions": 2.062, "bonds_to_insulator_cations": 0.062, "bonds_along_the_face": 0.0, "share_with_under_four_bonds": 0.0}, "largest_force_left_ev_angstrom": 0.125, "quench_ps": 14.1, "structure_from_learned_potential": {"lattice_angstrom": [[10.88, 0.0, 0.0], [0.0, 10.88, 0.0], [0.0, 0.0, 30.599]], "sites_fractional": [["Si", 0.9877, 0.989, 0.4453], ["Si", 0.2792, 0.2612, 0.4416], ["Si", 0.0356, 0.5236, 0.4492], ["Si", 0.2398, 0.7367, 0.4441], ["Si", 0.5409, 0.03, 0.4411], ["Si", 0.7303, 0.2513, 0.4441], ["Si", 0.4257, 0.4918, 0.4674], ["Si", 0.7857, 0.7736, 0.4474], ["Si", 0.1346, 0.3792, 0.402], ["Si", 0.3899, 0.1267, 0.3975], ["Si", 0.1316, 0.8812, 0.4019], ["Si", 0.3786, 0.6161, 0.4038], ["Si", 0.6228, 0.3855, 0.3995], ["Si", 0.877, 0.1339, 0.4014], ["Si", 0.6382, 0.874, 0.4015], ["Si", 0.8873, 0.626, 0.4036], ["Si", 0.0046, 0.2555, 0.3572], ["Si", 0.2557, 0.003, 0.3561], ["Si", 0.0045, 0.7536, 0.3567], ["Si", 0.2528, 0.5024, 0.3557], ["Si", 0.5072, 0.2575, 0.3542], ["Si", 0.7555, 0.0034, 0.3558], ["Si", 0.5038, 0.7487, 0.3589], ["Si", 0.756, 0.5045, 0.3576], ["Si", 0.125, 0.125, 0.3111], ["Si", 0.375, 0.375, 0.3111], ["Si", 0.125, 0.625, 0.3111], ["Si", 0.375, 0.875, 0.3111], ["Si", 0.625, 0.125, 0.3111], ["Si", 0.875, 0.375, 0.3111], ["Si", 0.625, 0.625, 0.3111], ["Si", 0.875, 0.875, 0.3111], ["Si", 0.0, 0.0, 0.2667], ["Si", 0.25, 0.25, 0.2667], ["Si", 0.0, 0.5, 0.2667], ["Si", 0.25, 0.75, 0.2667], ["Si", 0.5, 0.0, 0.2667], ["Si", 0.75, 0.25, 0.2667], ["Si", 0.5, 0.5, 0.2667], ["Si", 0.75, 0.75, 0.2667], ["Si", 0.125, 0.375, 0.2222], ["Si", 0.375, 0.125, 0.2222], ["Si", 0.125, 0.875, 0.2222], ["Si", 0.375, 0.625, 0.2222], ["Si", 0.625, 0.375, 0.2222], ["Si", 0.875, 0.125, 0.2222], ["Si", 0.625, 0.875, 0.2222], ["Si", 0.875, 0.625, 0.2222], ["Si", 0.0, 0.25, 0.1778], ["Si", 0.25, 0.0, 0.1778], ["Si", 0.0, 0.75, 0.1778], ["Si", 0.25, 0.5, 0.1778], ["Si", 0.5, 0.25, 0.1778], ["Si", 0.75, 0.0, 0.1778], ["Si", 0.5, 0.75, 0.1778], ["Si", 0.75, 0.5, 0.1778], ["Si", 0.125, 0.125, 0.1333], ["Si", 0.375, 0.375, 0.1333], ["Si", 0.125, 0.625, 0.1333], ["Si", 0.375, 0.875, 0.1333], ["Si", 0.625, 0.125, 0.1333], ["Si", 0.875, 0.375, 0.1333], ["Si", 0.625, 0.625, 0.1333], ["Si", 0.875, 0.875, 0.1333], ["Si", 0.0011, 0.9959, 0.0894], ["Si", 0.2508, 0.2485, 0.0902], ["Si", 0.0004, 0.4968, 0.0864], ["Si", 0.2513, 0.7453, 0.0875], ["Si", 0.5046, 0.9969, 0.0877], ["Si", 0.7542, 0.2462, 0.0875], ["Si", 0.4989, 0.5055, 0.0866], ["Si", 0.7448, 0.7491, 0.0856], ["Si", 0.1291, 0.3644, 0.0426], ["Si", 0.3771, 0.1257, 0.0466], ["Si", 0.1175, 0.8637, 0.0448], ["Si", 0.3743, 0.6316, 0.0374], ["Si", 0.6241, 0.3711, 0.0456], ["Si", 0.8792, 0.1145, 0.0426], ["Si", 0.6162, 0.8729, 0.0369], ["Si", 0.8719, 0.6203, 0.0416], ["Si", 0.0398, 0.2012, 0.9999], ["Si", 0.2498, 0.9934, 0.0076], ["Si", 0.9754, 0.763, 0.9954], ["Si", 0.2717, 0.4719, 0.9989], ["Si", 0.4814, 0.2673, 0.0007], ["Si", 0.7707, 0.9757, 0.9957], ["Si", 0.4552, 0.7914, 0.9859], ["Si", 0.7448, 0.4898, 0.9987], ["O", 0.1346, 0.636, 0.4645], ["O", 0.727, 0.3402, 0.6411], ["O", 0.9781, 0.4318, 0.6087], ["Sc", 0.9055, 0.4069, 0.5459], ["O", 0.5227, 0.183, 0.744], ["O", 0.2688, 0.1489, 0.7878], ["O", 0.7099, 0.5474, 0.6852], ["O", 0.5228, 0.5345, 0.5823], ["Sc", 0.6014, 0.3657, 0.844], ["O", 0.308, 0.0317, 0.6409], ["O", 0.6808, 0.9929, 0.8532], ["O", 0.0589, 0.0409, 0.596], ["Hf", 0.8723, 0.5179, 0.8281], ["O", 0.7252, 0.032, 0.9499], ["Sc", 0.6199, 0.8018, 0.7082], ["Sc", 0.112, 0.4828, 0.7422], ["O", 0.0147, 0.0476, 0.4948], ["O", 0.2115, 0.5047, 0.9527], ["O", 0.8036, 0.8014, 0.7131], ["O", 0.4945, 0.2058, 0.8298], ["O", 0.264, 0.003, 0.5507], ["O", 0.1967, 0.5911, 0.6874], ["O", 0.2963, 0.7763, 0.4919], ["O", 0.7972, 0.1937, 0.7091], ["O", 0.9636, 0.3994, 0.7112], ["Sc", 0.889, 0.2735, 0.7626], ["O", 0.9635, 0.2236, 0.5526], ["Sc", 0.4599, 0.7073, 0.6089], ["O", 0.4722, 0.9433, 0.8088], ["O", 0.4663, 0.3155, 0.6207], ["O", 0.2896, 0.6305, 0.7729], ["Sc", 0.8643, 0.0365, 0.8441], ["O", 0.8214, 0.3991, 0.9665], ["O", 0.4967, 0.7529, 0.9356], ["O", 0.0064, 0.9033, 0.7228], ["O", 0.9737, 0.4553, 0.8837], ["O", 0.0531, 0.6832, 0.5638], ["Sc", 0.3683, 0.5532, 0.718], ["Sc", 0.1003, 0.601, 0.6248], ["O", 0.2412, 0.5314, 0.5892], ["Hf", 0.3849, 0.2933, 0.7741], ["O", 0.7947, 0.2914, 0.4916], ["O", 0.2817, 0.2424, 0.5709], ["Hf", 0.6633, 0.9509, 0.6069], ["O", 0.1879, 0.6539, 0.8663], ["O", 0.5474, 0.3896, 0.7046], ["O", 0.9503, 0.6841, 0.8324], ["Sc", 0.2182, 0.6493, 0.5355], ["O", 0.6572, 0.5739, 0.9678], ["Hf", 0.5416, 0.858, 0.867], ["O", 0.9899, 0.2316, 0.95], ["O", 0.4566, 0.0038, 0.8948], ["Sc", 0.3507, 0.0726, 0.8448], ["O", 0.5738, 0.8246, 0.6456], ["Hf", 0.5748, 0.4592, 0.6419], ["O", 0.7884, 0.5499, 0.5592], ["O", 0.3069, 0.776, 0.582], ["Sc", 0.3476, 0.8076, 0.79], ["Sc", 0.2005, 0.9213, 0.6083], ["O", 0.7951, 0.1083, 0.7869], ["O", 0.0249, 0.7083, 0.9497], ["Sc", 0.3366, 0.5581, 0.8368], ["O", 0.2581, 0.8835, 0.7378], ["Sc", 0.1482, 0.7664, 0.7091], ["Sc", 0.91, 0.8181, 0.6552], ["Sc", 0.0945, 0.5759, 0.9136], ["O", 0.9619, 0.9112, 0.8044], ["Hf", 0.6246, 0.2161, 0.6906], ["O", 0.2154, 0.913, 0.8233], ["O", 0.5329, 0.667, 0.7416], ["Sc", 0.6065, 0.1127, 0.9109], ["Hf", 0.6029, 0.6025, 0.9074], ["O", 0.7594, 0.7215, 0.497], ["Hf", 0.6443, 0.5176, 0.7493], ["O", 0.3819, 0.3746, 0.9891], ["O", 0.649, 0.9681, 0.7351], ["O", 0.8822, 0.887, 0.4603], ["O", 0.345, 0.8989, 0.9809], ["O", 0.4323, 0.7238, 0.8423], ["Sc", 0.1257, 0.2606, 0.8242], ["O", 0.7785, 0.6236, 0.7785], ["O", 0.7791, 0.0656, 0.5695], ["Sc", 0.1331, 0.0027, 0.7692], ["O", 0.5024, 0.4447, 0.7879], ["O", 0.101, 0.7997, 0.6457], ["Sc", 0.8276, 0.0098, 0.725], ["O", 0.5496, 0.7691, 0.5547], ["O", 0.0397, 0.6572, 0.748], ["O", 0.0014, 0.9525, 0.888], ["O", 0.8247, 0.9972, 0.6538], ["O", 0.6764, 0.7367, 0.8753], ["Sc", 0.6278, 0.6125, 0.5313], ["Hf", 0.1471, 0.1389, 0.5392], ["Sc", 0.3608, 0.4146, 0.5704], ["O", 0.2094, 0.159, 0.8736], ["O", 0.6505, 0.1262, 0.4612], ["O", 0.5798, 0.097, 0.6443], ["O", 0.3963, 0.3471, 0.4577], ["Hf", 0.9084, 0.7593, 0.7692], ["O", 0.3378, 0.515, 0.5112], ["Hf", 0.863, 0.3255, 0.9094], ["O", 0.9593, 0.1956, 0.8665], ["Sc", 0.4101, 0.8885, 0.5315], ["O", 0.4729, 0.97, 0.4815], ["O", 0.9956, 0.4758, 0.4973], ["Sc", 0.6064, 0.0692, 0.7914], ["Sc", 0.9085, 0.1225, 0.6114], ["O", 0.5639, 0.5159, 0.4835], ["O", 0.2808, 0.3921, 0.7316], ["O", 0.8075, 0.8177, 0.5973], ["O", 0.4529, 0.591, 0.6608], ["Sc", 0.0773, 0.1022, 0.9107], ["O", 0.5303, 0.2121, 0.9559], ["O", 0.711, 0.2474, 0.8833], ["Sc", 0.8459, 0.124, 0.5132], ["O", 0.7379, 0.4832, 0.8745], ["O", 0.2084, 0.2058, 0.4837], ["Hf", 0.8685, 0.4612, 0.6609], ["O", 0.2663, 0.3838, 0.8199], ["Sc", 0.0758, 0.8159, 0.8539], ["Hf", 0.4128, 0.1321, 0.6056], ["O", 0.7476, 0.3906, 0.7904], ["O", 0.9322, 0.6329, 0.654], ["O", 0.4879, 0.4867, 0.8765], ["O", 0.5137, 0.0095, 0.5721], ["O", 0.034, 0.1634, 0.7741], ["O", 0.1479, 0.0902, 0.9799], ["O", 0.8762, 0.8721, 0.985], ["Sc", 0.8766, 0.7103, 0.5517], ["O", 0.0024, 0.409, 0.7962]]}, "structure_after_r2scan": {"lattice_angstrom": [[10.88, 0.0, 0.0], [0.0, 10.88, 0.0], [0.0, 0.0, 30.599]], "sites_fractional": [["Si", 0.9737, 0.9928, 0.4449], ["Si", 0.2705, 0.2642, 0.4431], ["Si", 0.0253, 0.5284, 0.4483], ["Si", 0.2274, 0.7427, 0.4434], ["Si", 0.5335, 0.0328, 0.4411], ["Si", 0.7166, 0.2599, 0.4422], ["Si", 0.4126, 0.4956, 0.4685], ["Si", 0.7751, 0.7758, 0.4455], ["Si", 0.1291, 0.3824, 0.4026], ["Si", 0.3841, 0.1325, 0.3983], ["Si", 0.1229, 0.889, 0.4017], ["Si", 0.3689, 0.6207, 0.4055], ["Si", 0.6037, 0.4016, 0.4012], ["Si", 0.8672, 0.1391, 0.4017], ["Si", 0.631, 0.8786, 0.4007], ["Si", 0.877, 0.6261, 0.4027], ["Si", 0.0027, 0.2547, 0.3573], ["Si", 0.255, 0.0044, 0.3561], ["Si", 0.0014, 0.7529, 0.3568], ["Si", 0.2512, 0.5024, 0.3559], ["Si", 0.5077, 0.2588, 0.3546], ["Si", 0.7535, 0.0033, 0.3553], ["Si", 0.4999, 0.7473, 0.359], ["Si", 0.7506, 0.4984, 0.3569], ["Si", 0.125, 0.125, 0.3111], ["Si", 0.375, 0.375, 0.3111], ["Si", 0.125, 0.625, 0.3111], ["Si", 0.375, 0.875, 0.3111], ["Si", 0.625, 0.125, 0.3111], ["Si", 0.875, 0.375, 0.3111], ["Si", 0.625, 0.625, 0.3111], ["Si", 0.875, 0.875, 0.3111], ["Si", 0.0, 0.0, 0.2667], ["Si", 0.25, 0.25, 0.2667], ["Si", 0.0, 0.5, 0.2667], ["Si", 0.25, 0.75, 0.2667], ["Si", 0.5, 0.0, 0.2667], ["Si", 0.75, 0.25, 0.2667], ["Si", 0.5, 0.5, 0.2667], ["Si", 0.75, 0.75, 0.2667], ["Si", 0.125, 0.375, 0.2222], ["Si", 0.375, 0.125, 0.2222], ["Si", 0.125, 0.875, 0.2222], ["Si", 0.375, 0.625, 0.2222], ["Si", 0.625, 0.375, 0.2222], ["Si", 0.875, 0.125, 0.2222], ["Si", 0.625, 0.875, 0.2222], ["Si", 0.875, 0.625, 0.2222], ["Si", 0.0, 0.25, 0.1778], ["Si", 0.25, 0.0, 0.1778], ["Si", 0.0, 0.75, 0.1778], ["Si", 0.25, 0.5, 0.1778], ["Si", 0.5, 0.25, 0.1778], ["Si", 0.75, 0.0, 0.1778], ["Si", 0.5, 0.75, 0.1778], ["Si", 0.75, 0.5, 0.1778], ["Si", 0.125, 0.125, 0.1333], ["Si", 0.375, 0.375, 0.1333], ["Si", 0.125, 0.625, 0.1333], ["Si", 0.375, 0.875, 0.1333], ["Si", 0.625, 0.125, 0.1333], ["Si", 0.875, 0.375, 0.1333], ["Si", 0.625, 0.625, 0.1333], ["Si", 0.875, 0.875, 0.1333], ["Si", 0.9987, 0.9971, 0.0896], ["Si", 0.2491, 0.2498, 0.0906], ["Si", 0.9987, 0.4982, 0.0866], ["Si", 0.2491, 0.747, 0.0876], ["Si", 0.5023, 0.9987, 0.0877], ["Si", 0.7519, 0.2483, 0.088], ["Si", 0.4966, 0.507, 0.0869], ["Si", 0.7435, 0.7504, 0.0854], ["Si", 0.1257, 0.3652, 0.0431], ["Si", 0.3736, 0.1272, 0.0469], ["Si", 0.1136, 0.8641, 0.0449], ["Si", 0.37, 0.6322, 0.0375], ["Si", 0.6202, 0.3718, 0.0461], ["Si", 0.8746, 0.1161, 0.0431], ["Si", 0.6129, 0.8748, 0.0366], ["Si", 0.8707, 0.6214, 0.0412], ["Si", 0.0342, 0.2034, 0.0013], ["Si", 0.2444, 0.9957, 0.0089], ["Si", 0.9722, 0.7653, 0.995], ["Si", 0.2673, 0.4715, 0.9997], ["Si", 0.4765, 0.2692, 0.0016], ["Si", 0.7683, 0.9778, 0.9961], ["Si", 0.4487, 0.7938, 0.9876], ["Si", 0.7395, 0.4925, 0.0001], ["O", 0.1213, 0.6429, 0.4641], ["O", 0.7021, 0.3484, 0.6414], ["O", 0.9559, 0.441, 0.6085], ["Sc", 0.8839, 0.412, 0.5429], ["O", 0.5021, 0.1847, 0.7442], ["O", 0.2492, 0.147, 0.7901], ["O", 0.6882, 0.5517, 0.6872], ["O", 0.5047, 0.5517, 0.5847], ["Sc", 0.5849, 0.3638, 0.8461], ["O", 0.2846, 0.0342, 0.6397], ["O", 0.6653, 0.9898, 0.8531], ["O", 0.0355, 0.0451, 0.5955], ["Hf", 0.8552, 0.5167, 0.8294], ["O", 0.7249, 0.0354, 0.9497], ["Sc", 0.598, 0.7998, 0.7098], ["Sc", 0.0887, 0.4834, 0.7423], ["O", 0.9949, 0.0535, 0.4947], ["O", 0.2039, 0.5039, 0.9535], ["O", 0.7817, 0.8029, 0.7139], ["O", 0.4757, 0.2041, 0.8305], ["O", 0.2355, 0.0045, 0.5483], ["O", 0.1738, 0.5927, 0.689], ["O", 0.2815, 0.7821, 0.4919], ["O", 0.7702, 0.1967, 0.7094], ["O", 0.9416, 0.3992, 0.711], ["Sc", 0.8679, 0.2715, 0.7633], ["O", 0.9384, 0.2283, 0.553], ["Sc", 0.4393, 0.7178, 0.6116], ["O", 0.4527, 0.941, 0.8101], ["O", 0.4435, 0.3271, 0.6218], ["O", 0.2724, 0.6264, 0.7757], ["Sc", 0.8484, 0.0357, 0.8456], ["O", 0.8151, 0.4019, 0.9672], ["O", 0.4882, 0.7549, 0.9366], ["O", 0.9823, 0.9043, 0.7256], ["O", 0.9597, 0.4515, 0.8839], ["O", 0.0361, 0.6916, 0.5642], ["Sc", 0.3455, 0.553, 0.7202], ["Sc", 0.0769, 0.6029, 0.6242], ["O", 0.2207, 0.5367, 0.5895], ["Hf", 0.3651, 0.2917, 0.7766], ["O", 0.7785, 0.3011, 0.491], ["O", 0.2608, 0.2481, 0.5712], ["Hf", 0.6337, 0.9456, 0.6017], ["O", 0.1704, 0.6484, 0.8675], ["O", 0.5215, 0.3964, 0.7057], ["O", 0.9307, 0.6833, 0.8337], ["Sc", 0.2004, 0.6557, 0.5349], ["O", 0.652, 0.5759, 0.9686], ["Hf", 0.526, 0.8549, 0.8681], ["O", 0.9811, 0.2341, 0.9514], ["O", 0.4445, 0.0029, 0.8959], ["Sc", 0.3336, 0.0698, 0.8471], ["O", 0.5538, 0.8339, 0.6479], ["Hf", 0.5516, 0.4692, 0.6434], ["O", 0.773, 0.5596, 0.5573], ["O", 0.2903, 0.7824, 0.5814], ["Sc", 0.3262, 0.8052, 0.7929], ["Sc", 0.1756, 0.9253, 0.6066], ["O", 0.7772, 0.1048, 0.7867], ["O", 0.0192, 0.714, 0.9477], ["Sc", 0.3201, 0.5553, 0.8394], ["O", 0.2322, 0.8798, 0.741], ["Sc", 0.1221, 0.7695, 0.7093], ["Sc", 0.8843, 0.8189, 0.6541], ["Sc", 0.0816, 0.5697, 0.9158], ["O", 0.9484, 0.9087, 0.8074], ["Hf", 0.5996, 0.2222, 0.6898], ["O", 0.1971, 0.9095, 0.8271], ["O", 0.5127, 0.6663, 0.7448], ["Sc", 0.5969, 0.109, 0.9128], ["Hf", 0.5906, 0.6016, 0.9092], ["O", 0.7384, 0.7303, 0.4955], ["Hf", 0.6231, 0.5181, 0.7513], ["O", 0.3782, 0.376, 0.9882], ["O", 0.6261, 0.9654, 0.7368], ["O", 0.8789, 0.8811, 0.4603], ["O", 0.3392, 0.9017, 0.9815], ["O", 0.4126, 0.7228, 0.8446], ["Sc", 0.1073, 0.259, 0.8265], ["O", 0.7598, 0.6226, 0.7798], ["O", 0.755, 0.0626, 0.5668], ["Sc", 0.1099, 0.999, 0.773], ["O", 0.4842, 0.4421, 0.7903], ["O", 0.0769, 0.8044, 0.6458], ["Sc", 0.8019, 0.0089, 0.7237], ["O", 0.5435, 0.7963, 0.5614], ["O", 0.0186, 0.659, 0.7496], ["O", 0.9815, 0.9525, 0.8899], ["O", 0.8048, 0.9983, 0.6536], ["O", 0.6603, 0.7322, 0.8741], ["Sc", 0.6118, 0.6285, 0.5335], ["Hf", 0.1247, 0.1453, 0.5388], ["Sc", 0.3402, 0.4208, 0.5698], ["O", 0.1912, 0.1551, 0.8752], ["O", 0.6408, 0.132, 0.4617], ["O", 0.5563, 0.1024, 0.6438], ["O", 0.3836, 0.3478, 0.4636], ["Hf", 0.8877, 0.7605, 0.7708], ["O", 0.3194, 0.5221, 0.512], ["Hf", 0.849, 0.3237, 0.9109], ["O", 0.9441, 0.193, 0.868], ["Sc", 0.3883, 0.9001, 0.5312], ["O", 0.4685, 0.9675, 0.4815], ["O", 0.9838, 0.4825, 0.4971], ["Sc", 0.5866, 0.0681, 0.792], ["Sc", 0.8814, 0.1205, 0.6092], ["O", 0.5455, 0.5236, 0.4898], ["O", 0.2583, 0.3915, 0.7342], ["O", 0.7883, 0.8175, 0.5956], ["O", 0.4313, 0.6031, 0.6635], ["Sc", 0.0605, 0.0997, 0.9132], ["O", 0.5265, 0.2136, 0.9567], ["O", 0.6979, 0.2443, 0.8834], ["Sc", 0.8236, 0.1301, 0.5107], ["O", 0.7233, 0.4805, 0.8763], ["O", 0.1926, 0.2054, 0.4834], ["Hf", 0.8472, 0.464, 0.661], ["O", 0.2503, 0.3803, 0.8231], ["Sc", 0.0557, 0.8115, 0.8581], ["Hf", 0.3906, 0.1409, 0.6073], ["O", 0.7293, 0.3894, 0.7918], ["O", 0.9115, 0.6353, 0.6563], ["O", 0.4745, 0.4862, 0.8783], ["O", 0.4855, 0.0259, 0.5705], ["O", 0.0144, 0.163, 0.7765], ["O", 0.1406, 0.0917, 0.9811], ["O", 0.8721, 0.8733, 0.9844], ["Sc", 0.8624, 0.719, 0.5482], ["O", 0.9838, 0.4085, 0.7964]]}, "definitions": "The barrier for holes is the channel's valence edge less the insulator's, and that for electrons is the insulator's conduction edge less the channel's. By our own rule, the glass's valence edge passes over one filled level for every 20 anions, which in oxides usually puts it 0.2 to 0.7 eV under the highest, and with nitrogen can put it further. Its conduction edge passes over up to as many empty levels that are spread over fewer than ten atoms.", "run_times": ["r²SCAN and HSE06 on the channel's crystal in our DFT code (8 atoms): 26 s on 16 vCPUs (Intel Xeon).", "melt, quench and vibrations of the glass with PET-MAD, 6 runs (106 atoms): 2,144 to 2,496 s each on 4 vCPUs (AMD EPYC).", "r²SCAN relaxation of the glass in our DFT code, 6 runs (106 atoms): 123 to 432 s each on 16 vCPUs (AMD EPYC).", "levels of the glass in our DFT code, once with HSE06 and twice with dielectric-dependent PBE0, 6 runs (106 atoms): 331 to 593 s each on 16 vCPUs (AMD EPYC).", "melt and quench of the insulator on the channel with PET-MAD, 10 runs (218 atoms): 603 to 1,616 s each on 16 vCPUs (AMD EPYC, Intel Xeon).", "r²SCAN relaxation of the stack in our DFT code, 10 runs (218 atoms): 156 to 332 s each on 16 vCPUs (AMD EPYC, Intel Xeon)."]}